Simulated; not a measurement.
{"formula": "Pu7GeBr12", "space_group": "R-3", "property": "electric field gradients and quadrupole couplings", "method": {"name": "r²SCAN+U (U = 1 eV on Pu)", "program": "dft", "known_error": "In our tests on 74 crystals, none a known magnet or with a U, 83 quadrupole couplings lay typically 10% from the measured ones, but small ones can be far off, and in four salts with nearly degenerate d orbitals Fe's Mössbauer splittings were mostly 1.6 to 3 times too large."}, "notes": ["The gradients are for atoms at rest. Vzz is the tensor's principal value of largest size. A coupling is the size of eQVzz/h, for the isotope's tabulated quadrupole moment Q (Stone, IAEA, INDC(NDS)-0833, 2021). A site's number counts its element's sites in the structure's order.", "Spin–orbit coupling is left out, which can move the gradients at and beside Pu. In our tests it moved some heavy elements' by next to nothing, and Bi's in Bi₂Se₃ by over half.", "The gradients are those of the magnetic state, whose order, uneven filling of the orbitals or slight distortion can give a site a gradient or an asymmetry that the structure's symmetry forbids. Where it makes a site's atoms differ, the largest is given. An NQR line leaves out the hyperfine field of that order, which would split it.", "The remaining notes are on the crystal's structure and ground state.", "The ground state's moments on plutonium are the spins alone, without the orbital moments that spin–orbit coupling brings. The real moments on plutonium, and their order, may be quite different, and in many such metals they vanish.", "r²SCAN+U can choose the wrong magnetic order, or give one to a crystal that really has none."], "caution": "Some of these results are doubtful; see the notes after them.", "values": {"sites": {"Pu1": {"Vzz_1e21_V_per_m2": null}, "Pu2": {"Vzz_1e21_V_per_m2": null}, "Ge": {"Vzz_1e21_V_per_m2": 0.76, "asymmetry": 0.0, "isotope": "73Ge", "quadrupole_coupling_size_MHz": 3.61, "highest_NQR_line_MHz": 0.602}, "Br1": {"Vzz_1e21_V_per_m2": -9.57, "asymmetry": 0.77, "Vzz_axis": "at 88° to its shortest bond (to Pu)", "isotope": "79Br", "quadrupole_coupling_size_MHz": 71.5, "highest_NQR_line_MHz": 39.1}, "Br2": {"Vzz_1e21_V_per_m2": -0.99, "asymmetry": 0.62, "Vzz_axis": "at 46° to its shortest bond (to Pu)", "isotope": "79Br", "quadrupole_coupling_size_MHz": 7.39, "highest_NQR_line_MHz": 3.93}}}, "structure": {"cell": {"a": 15.407, "c": 10.692}, "sites": [["Pu", "3a", 0, 0, 0], ["Pu", "18f", 0.042, 0.1734, 0.3415], ["Ge", "3b", 0, 0, 0.5], ["Br", "18f", 0.0243, 0.5824, 0.1603], ["Br", "18f", 0.0434, 0.1732, 0.8298]], "relaxed_in": "r²SCAN+U (U = 1 eV on Pu)", "starting_structure": "a calculated one from the Alexandria database"}, "ground_state": {"method": "r²SCAN+U", "program": "dft", "energy_above_hull_meV_per_atom": 0, "magnetic_order": "ferromagnetic"}, "notes_on_the_results": {"notes": ["In 10²¹ V/m², Vzz comes out as −3.41 (asymmetry 0.00) at Pu1 and −12.7 (asymmetry 0.62) at Pu2. That isn't given as a value, since the f shell may be partly filled, and this calculation can't be relied on for which of its orbitals are filled.", "By Löwdin's projections, Br1's p orbital along the axis of Vzz holds 1.83 electrons, and the two across it 1.74 each on average; Br2's p orbital along the axis of Vzz holds 1.78 electrons, and the two across it 1.76 each on average. These counts move charge from anions to cations, so they compare only between sites with like neighbours, and to about 0.03 electron. In our tests an imbalance of under 0.2 electron followed the gradient poorly.", "At Ge, a coarser mesh of k-points may change the gradient by up to a quarter, or by 0.04 × 10²¹ V/m² where it is small.", "The remaining notes are on the crystal's structure and ground state.", "The lowest calculated mixture of competing phases rests on the fitted energy of Pu, with which that metal's compounds can be off by 1 eV for each of its atoms. Alloys and other metal-rich compounds of Pu are left out in r²SCAN+U, and one of them might lower the mixture.", "The electrons with a U may settle in several states, and this is the lowest that a search found in this cell.", "The crystal comes out as a metal with its U, which suits insulators: a U favours moments, and an order of charges or orbitals that would open a gap can be missed.", "Spin–orbit coupling takes the ground state's density of states at the Fermi level from 0.68 to 0.83 per eV per atom."]}, "run_times": {"this_property": ["r²SCAN+U single point with electric field gradients, 2 runs (20 atoms, spin-polarised): 3.2 min (162 k-points) and 6.5 min (7×7×7 k-mesh) on 16 vCPUs (Intel Xeon).", "r²SCAN+U single point (20 atoms, 160 k-points, spin-polarised): 3.2 min on 16 vCPUs (Intel Xeon).", "Together these used 3.4 vCPU-hours."]}}